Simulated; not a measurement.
{"formula": "PdAg2", "space_group": "I4/mmm", "property": "Bader charges", "method": {"name": "r²SCAN, with Bader's analysis of the density", "program": "our DFT code", "known_error": "In our tests on over 100 crystals, our DFT code's and VASP's mean charges of an element differed by 0.01 e in the median, and by about 0.3 e at most, in perchlorates, where our DFT code's match a calculation with all the electrons."}, "notes": ["A Bader charge is not an oxidation state: in a salt it's usually smaller, and in an alloy it also counts how the atoms share the space.", "Our own script averages the atoms' charges, and gives any maximum of the density on a bond between two like atoms of a non-metal or metalloid to those atoms.", "Electrons between the atoms, as in an electride, count as an atom's unless the density has a maximum there."], "values": {"mean_charges_e": {"Pd": -0.16, "Ag": 0.08}, "mean_basin_volumes_Å3": {"Pd": 16.6, "Ag": 16.3}}, "structure": {"cell": {"a": 2.877, "c": 11.878}, "sites": [["Pd", "2a", 0, 0, 0], ["Ag", "4e", 0, 0, 0.3364]], "relaxed_in": "r²SCAN", "starting_structure": "a calculated one from the Alexandria database"}, "ground_state": {"method": "r²SCAN", "program": "our DFT code", "energy_above_hull_meV_per_atom": 12, "magnetic_order": "none"}, "notes_on_the_results": {"notes": ["The remaining notes are on the crystal's structure and ground state.", "Another structure of this formula, one from Alexandria in space group C2/m, lies 5 meV per atom below the crystal."]}, "run_times": {"this_property": ["Our DFT code, r²SCAN single point with Bader charges (3 atoms, 4,096 k-points): 14 s on 4 vCPUs (AMD EPYC)."]}}